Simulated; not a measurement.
{"formula": "K4Ce3PuS8", "space_group": "R-3m", "property": "refractive index and optical absorption", "method": {"name": "r²SCAN+rVV10 by independent particles, moved to HSE06's gap, without excitons, local fields, phonons or spin–orbit coupling", "program": "dft", "known_error": "We have no test on magnets, and in our tests on 54 other crystals with direct gaps over 1.2 eV, it missed the refractive index measured below the gap by 3% on average."}, "notes": ["Spin–orbit coupling, which is left out, splits a partly filled f shell, and may change the gap and this spectrum markedly.", "The onsets share the error of HSE06's gap. We have no test on such magnets, and in our tests on four magnetic dioxides of actinides HSE06 missed the measured gap by 0.3 eV on average.", "Coordinates of k are in the reciprocal axes of the conventional cell.", "The remaining notes are on the crystal's structure and ground state.", "r²SCAN leaves the 4f electron of trivalent Ce at the Fermi level, which can make an insulator a metal. A partly filled 4f shell has several states in r²SCAN, and a calculation can end in one that is up to 0.1 eV per atom above the lowest.", "A partly filled 5f shell has several states in r²SCAN, and a calculation can end in one that is up to 0.1 eV per atom above the lowest, with another gap and another ranking of the magnetic orders.", "r²SCAN puts the filled 5f levels of plutonium too high and the empty ones too low, so the real gap may be much wider than r²SCAN's.", "The ground state's two gaps alone don't show whether spin–orbit coupling has inverted the bands.", "r²SCAN+rVV10 can choose the wrong magnetic order, or give one to a crystal that really has none."], "caution": "Some of these results are doubtful; see the notes after them.", "structure": {"cell": {"a": 8.391, "c": 21.728}, "sites": [["K", "3a", 0, 0, 0], ["K", "9e", 0.5, 0, 0], ["Ce", "9d", 0.5, 0, 0.5], ["Pu", "3b", 0, 0, 0.5], ["S", "6c", 0, 0, 0.2371], ["S", "18h", 0.164, 0.836, 0.5694]], "relaxed_in": "r²SCAN+rVV10", "starting_structure": "a calculated one from the Alexandria database"}, "values": {"refractive_index_at_long_wavelengths": 2.04, "electronic_permittivity": 4.17, "refractive_index_at_589_nm": 2.11, "refractive_index_at_589_nm_by_polarisation": {"across c": 2.17, "along c": 2.0}, "birefringence_at_long_wavelengths": 0.14, "birefringence_at_589_nm": 0.178, "abbe_number": null, "onset_of_direct_absorption_at_1_per_μm_eV": 2.6, "onset_above_band_gap_eV": 0.05, "onset_of_direct_absorption_at_10_per_μm_eV": 4.4, "direct_absorption_at_589_nm_per_μm": 0, "efficiency_of_an_ideal_solar_cell_0.5_μm_thick_by_direct_absorption_percent": 7.2}, "ground_state": {"method": "r²SCAN+rVV10", "program": "dft", "energy_above_hull_meV_per_atom": 0, "magnetic_order": "ferrimagnetic"}, "notes_on_the_results": {"notes": ["Every transition is moved up by 2.17 eV, which makes the least direct gap 2.55 eV, as in HSE06. That is also its band gap. The calculated cell is nearly 4 copies of a smaller one, whose bands it folds together, so the least direct gap here may be an indirect gap of that smaller cell.", "The transition across r²SCAN+rVV10's least direct gap, at the zone-boundary point k = (0.5, 0, 0.5) in this cell's folded zone, is forbidden or nearly so: its Kane energy 2|p|²/m is under 0.01 eV. No transition at that point up to 3.0 eV higher has a mean Kane energy of 1 eV.", "Some polarisation reaches 1 per μm at 2.59 eV, but from 2.84 to 3.06 eV none does, and only at 3.20 eV do they all. By axis, it is first reached at 2.60 eV across c and 3.19 eV along c. In between, the strongest absorption falls back to 0.00 per μm, at 2.90 eV.", "Up to 10 eV, the mean ε₂, smoothed by 0.1 eV, has peaks of 0.30 at 2.7 eV, 1.1 at 4.5 eV, 5.2 at 6.3 eV and 7.3 at 9.1 eV.", "The mean index rises by 0.0983 from 656 to 486 nm, for an Abbe number of 11.3, which doesn't count, since the crystal absorbs at or near those wavelengths.", "Sunlight (AM1.5G) offers 5.6 mA/cm² above the band gap of 2.55 eV, of which a film 500 nm thick on a mirror, with no reflection at its front, absorbs 3.5. With only the radiative loss of a perfect absorber with that gap, a film's efficiency would be 7.2%. That is as uncertain as the absorption near the edge.", "The shift exceeds the gap that it corrects, so the strength of the absorption near the edge is uncertain. Where that absorption is strong, the index is uncertain too, even at long wavelengths. In a magnet one shift for all transitions is crude, and those within an ion's own shell, which colour many such crystals, are missing. Its magnetic order, with its orbitals, has less symmetry than the given structure, and so adds to any difference between polarisations. Domains, or warmth, would average that part out. With Pu, spin–orbit coupling could lower the edge by anything from almost nothing to about 1.2 eV, and no value from this spectrum is corrected for that. If p, d or f levels of Pu form a band edge, spin–orbit coupling mixes them, which can brighten a weak or forbidden transition, though not one that parity forbids, and can shrink the spread between polarisations. r²SCAN+rVV10 misplaces the f levels of Ce and Pu, so the transitions from or to them are unreliable.", "The order of its spins splits polarisations that the given structure makes alike, so the spread of the onsets is unsure, and the birefringence may owe something to that order.", "A weaker band lies below the main absorption, and the onset at 1 per μm may be either's.", "The remaining notes are on the crystal's structure and ground state.", "The ground state's moments on plutonium are the spins alone, without the orbital moments that spin–orbit coupling brings. The real moments on plutonium, and their order, may be quite different, or they may vanish.", "A distortion to a lower symmetry strains the crystal by up to 0.2%, which is averaged out in the structure that is given."]}, "run_times": {"this_property": ["HSE06 single point with band energies, 2 runs (16 atoms, 16 k-points, bands at 4 k-points, spin-polarised): 7.3 to 8.8 min each on 16 vCPUs (AMD EPYC).", "PBEsol+U single point, with its SCF unconverged (16 atoms, 9 k-points, spin-polarised): 15 min on 4 vCPUs (Intel Xeon).", "PBEsol+U single point, 2 runs (16 atoms, 9 k-points, spin-polarised): 44 s to 6.0 min each on 4 vCPUs (Intel Xeon).", "PBEsol+U search for the lowest filling of the orbitals (16 atoms, 9 k-points, spin-polarised, light settings): 2.1 min on 4 vCPUs (Intel Xeon).", "r²SCAN+rVV10 single point with independent-particle optics, 2 runs (16 atoms, 108 k-points, spin-polarised): 8.8 min (1 k-point for the optics, 69 empty bands) and 32 min (127 empty bands, k·p interpolation between the k-points) on 16 vCPUs.", "Together these used 17 vCPU-hours."]}}